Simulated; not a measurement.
{"formula": "AuAl", "space_group": "P2_1/m", "property": "vacancy", "of": {"defect": "Au vacancy", "site": ["Au", "2e", 0.1879, 0.25, 0.5068], "charge": 0}, "method": {"name": "r²SCAN supercell, relaxed in a fixed cell", "program": "dft", "known_error": "In 25 pure metals the vacancy's energy was 0.3 eV from the measured one on average and up to 1.1 eV off; no alloy or metallic compound was checked, and of magnetic compounds only two oxides, whose O vacancies were 0.3 and 0.9 eV too high."}, "notes": ["It is in a supercell of 48 atoms that repeats every 9.4 Å.", "Its cell was run without spin, so no moment was looked for.", "In the compound the chemical potential of Au is at most its element's, and wherever it is lower, the vacancy costs less by as much.", "An element's sites are numbered in the order in which the structure lists them.", "The values leave out spin–orbit coupling."], "values": {"formation_energy_with_its_atom_put_in_its_element_eV": 1.36, "the_same_with_no_atom_moved_eV": 1.75, "element_as": "fcc Au (space group Fm-3m)", "change_of_net_moment_muB": null}, "structure": {"cell": {"a": 6.339, "b": 3.378, "c": 6.403, "beta": 92.9}, "sites": [["Au", "2e", 0.1879, 0.25, 0.5068], ["Au", "2e", 0.3084, 0.25, 0.9769], ["Al", "2e", 0.5475, 0.25, 0.3212], ["Al", "2e", 0.9193, 0.25, 0.8196]], "relaxed_in": "r²SCAN", "starting_structure": "a calculated one from the Materials Project"}, "ground_state": {"method": "r²SCAN", "program": "dft", "energy_above_hull_meV_per_atom": 0, "magnetic_order": "none"}, "notes_on_the_results": {"notes": ["Of the sites that DFT relaxed, the cheapest is Au1.", "Relaxing moves the nearest atoms: 6 Al by between 0.28 Å inwards and 0.03 Å outwards; 3 Au by between 0.09 Å inwards and 0.01 Å outwards. The only distance that shortens by 0.4 Å or more, to under 3.6 Å, is Al–Al, from 3.38 to 2.89 Å.", "A learned potential (PET-OMat) gave DFT its first guesses, and found no other low minimum by pushing the atoms around this vacancy. Also relaxed: Au2, 0.14 eV higher (its largest move is Al's 0.14 Å)."]}, "run_times": {"this_property": ["The learned potential PET-OMat, relaxations of a supercell with a vacancy (47 atoms, 2 defect positions): 36 s on 16 vCPUs (Intel Xeon).", "r²SCAN relaxation in a fixed cell, 3 runs (18 k-points, 4 steps): from 90 s (48 atoms) to 2.4 min (47 atoms) on 16 vCPUs (AMD EPYC), summing to 6.2 min.", "r²SCAN single point, 5 runs: from 37 s (47 atoms, 18 k-points) to 8.0 min (47 atoms, 180 k-points) on 16 vCPUs, summing to 14 min.", "r²SCAN single point (8 atoms, 108 k-points): 8 s on 4 vCPUs (AMD EPYC).", "Together these used 5.5 vCPU-hours.", "Its runs, timed or not, include those on the perfect crystal, but not any shared ones behind its element's energy."]}}